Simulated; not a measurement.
{"formula": "NdMoBO6", "space_group": "P2_1/c", "property": "electronic permittivity and Born charges", "method": {"name": "HSE06 perturbation theory, with the ions held, on the structure from r²SCAN", "program": "our DFT code", "known_error": "In our tests of HSE06 on 19 crystals without moments, the electronic permittivity was typically 2% from the measured one, and at worst 35% too low, but no tested crystal had 4f in the core."}, "notes": ["The indices and the reflectance, at normal incidence, hold well below the gap and above the vibrations, and the polarisability is by Clausius and Mossotti's relation. A single permittivity is a mean over directions, and the single index and the reflectance follow from the mean electronic permittivity. The principal indices are listed lowest first, and the birefringence is their spread.", "Tensors have x along a and y in the plane of a and b, and a Born tensor is that of the atom at its site's listed position, with a row for each direction of the field. An element's sites are numbered in the structure's order.", "The structure's stability wasn't tested in HSE06.", "The remaining notes are on the crystal's structure and ground state.", "Nd is calculated as trivalent, with its 4f electrons held in the core, so their moment and levels are left out. Its PAW file is pslibrary's, regenerated with an added f projector that was set by agreement with VASP.", "The gap in r²SCAN is usually too narrow, but the 4f levels that are left out, above all Pr's and Tb's, can really lie inside a wide gap, and make the real one narrower still."], "caution": "Some of these results are doubtful; see the notes after them.", "values": {"electronic_permittivity": 3.68, "refractive_index": 1.92, "principal_refractive_indices": [1.892, 1.932, 1.933], "birefringence": 0.042, "reflectance_below_the_gap": 0.099, "electronic_polarisability_Å3_per_formula_unit": 12.7, "electronic_permittivity_tensor": [[3.63, 0, -0.07], [0, 3.73, 0], [-0.07, 0, 3.69]], "born_charges_e": [{"site": "Nd", "mean": 4.56, "tensor": [[4.84, -0.14, 0.03], [0.03, 4.12, -0.27], [0.21, 0.17, 4.73]]}, {"site": "Mo", "mean": 4.88, "tensor": [[4.39, 0.07, -0.29], [0.01, 5.66, 0.3], [-0.23, 0.44, 4.6]]}, {"site": "B", "mean": 2.5, "tensor": [[2.04, -0.38, -0.29], [-0.36, 2.74, -0.24], [-0.65, 0.04, 2.73]]}, {"site": "O1", "mean": -2.14, "tensor": [[-2.57, -0.14, 0.47], [-0.18, -1.59, 0.25], [0.28, 0.4, -2.27]]}, {"site": "O2", "mean": -1.85, "tensor": [[-1.13, -0.22, -0.12], [-0.3, -2.3, 0.47], [0.19, 0.54, -2.11]]}, {"site": "O3", "mean": -2.11, "tensor": [[-2.91, -0.47, 1.08], [-0.58, -1.49, 0.35], [1.46, 0.47, -1.92]]}, {"site": "O4", "mean": -2.18, "tensor": [[-0.85, 0.02, 0.17], [-0.06, -2.17, -0.29], [-0.15, -0.31, -3.53]]}, {"site": "O5", "mean": -1.9, "tensor": [[-0.7, 0.11, 0.05], [0.15, -4.01, 0.41], [0.01, 0.41, -0.99]]}, {"site": "O6", "mean": -1.77, "tensor": [[-3.09, -0.36, -1.1], [-0.61, -0.96, -0.13], [-1.11, -0.15, -1.26]]}]}, "structure": {"cell": {"a": 10.204, "b": 4.137, "c": 11.905, "beta": 116.6}, "sites": [["Nd", "4e", 0.1958, 0.2073, 0.0292], ["Mo", "4e", 0.3541, 0.6981, 0.8167], ["B", "4e", 0.0024, 0.6654, 0.8088], ["O", "4e", 0.0016, 0.7274, 0.4137], ["O", "4e", 0.0321, 0.1609, 0.3012], ["O", "4e", 0.2627, 0.7162, 0.4108], ["O", "4e", 0.2572, 0.7128, 0.1488], ["O", "4e", 0.3369, 0.2231, 0.2999], ["O", "4e", 0.4572, 0.2263, 0.1076]], "relaxed_in": "r²SCAN", "starting_structure": "a measured one from the Crystallography Open Database"}, "ground_state": {"method": "r²SCAN", "program": "our DFT code", "energy_above_hull_meV_per_atom": 14, "magnetic_order_without_4f_moments": "none"}, "notes_on_the_results": {"notes": ["The field's k-mesh was a little too coarse. So HSE06's response is corrected by two thirds of the change that r²SCAN shows from that mesh to a converged one, since HSE06's electronic permittivity changed by about that share in our tests. Uncorrected, the mean electronic permittivity is 3.66."]}, "run_times": {"this_property": ["Our DFT code, HSE06 single point (36 atoms, 8 k-points): 2.4 min on 16 vCPUs (Intel Xeon).", "Our DFT code, HSE06 DFPT permittivity and Born charges with their ground state (36 atoms, 8 k-points): 20 min on 16 vCPUs (Intel Xeon).", "Our DFT code, r²SCAN DFPT permittivity and Born charges with their ground state, 2 runs (36 atoms): 2.0 min (8 k-points) and 6.0 min (24 k-points, 96-point k-mesh for the field's response in a reduced basis) on 16 vCPUs (Intel Xeon).", "Together these used 8.0 vCPU-hours."]}}